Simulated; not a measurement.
{"formula": "Ni2Rh4IrPt2", "space_group": "C2/m", "property": "magnetic ground state among collinear orders", "method": {"name": "r²SCAN", "program": "dft", "known_error": "On metals of V to Ni other than oxides and halides in our tests, it told rightly whether a magnet has a net moment or is an antiferromagnet in 82 of 96, made strong magnets' net moments 14% too large on average, and gave moments to 13 of 22 that have no magnetic order."}, "notes": ["The moments are spins alone, and a site's is that within a sphere whose radius is about 0.4 of its atom's shortest bond.", "A label such as Rh1 counts that element's sites, in the structure's order.", "The values with spin–orbit coupling rest on a further run, with no atom moved and the spins started along c. All the others leave it out.", "Moments that are too large can reverse the polarisation's sign, as they do in iron.", "In our tests r²SCAN made most magnetic metals' net moments too large, a few by over half. A weak moment can be several times too large, and even a large one may not be real."], "caution": "Some of these results are doubtful; see the notes after them.", "structure": {"cell": {"a": 11.449, "b": 3.785, "c": 5.947, "beta": 108.21}, "sites": [["Ni", "4i", 0.1078, 0, 0.6628], ["Rh", "4i", 0.2217, 0, 0.3425], ["Rh", "4i", 0.4443, 0, 0.6596], ["Ir", "2a", 0, 0, 0], ["Pt", "4i", 0.3344, 0, 0.0037]], "relaxed_in": "r²SCAN", "starting_structure": "a calculated one from the Alexandria database"}, "values": {"magnetic_order": "ferromagnetic", "kind_of_order_is_decided_in_this_method": false, "net_moment_μB_per_formula_unit": 4.58, "magnetisation_T": 0.44, "site_moments_μB": {"Ni": 0.96, "Rh1": 0.51, "Rh2": 0.57, "Ir": 0.31, "Pt": 0.2}, "spin_polarisation_at_fermi_level_percent": -6, "with_spin_orbit": {"sizes_of_spin_moments_μB": {"Ni": 0.93, "Rh": 0.53, "Ir": 0.28, "Pt": 0.19}, "net_spin_moment_μB_per_formula_unit": 4.4}, "without_it_on_the_same_k_points": {"sizes_of_spin_moments_μB": {"Ni": 0.95, "Rh": 0.54, "Ir": 0.29, "Pt": 0.19}, "net_spin_moment_μB_per_formula_unit": 4.49}, "list_of_orders": [{"order": "parallel spins", "energy_meV_per_magnetic_atom": 0}, {"order": "spins opposed in none of the Ni–Ni pairs at 2.62 Å, all of the Ni–Rh1 pairs at 3.84 Å, all of the Rh2–Rh2 pairs at 3.85 Å and none of the Ni–Rh2 pairs at 3.86 Å", "energy_meV_per_magnetic_atom": 2.8}, {"order": "spins opposed in none of the Ni–Ni pairs at 2.62 Å, none of the Rh2–Rh2 pairs at 3.85 Å and all of the Ni–Rh2 pairs at 3.86 Å (0.4 μB on only half of the Rh)", "energy_meV_per_magnetic_atom": 9.3}]}, "ground_state": {"method": "r²SCAN", "program": "dft", "energy_above_hull_meV_per_atom": 69}, "notes_on_the_results": {"notes": ["By their coarse meshes of k-points, the list's energies can be several meV off.", "The polarisation is averaged over about 0.1 eV, and is negative since it favours the minority spin.", "The magnetic order is undecided, since the lowest states are too close to rank with confidence. One of them has opposed spins and no net moment, and the values are for another.", "This is the lowest state found from 35 collinear starts. The list's distances and energies, per Ni or Rh atom, are from rougher runs with fewer k-points, on the structure relaxed from parallel spins. With the two compared states relaxed and with the full k-points, the best other state lies 3.2 meV per Ni or Rh atom higher. The list leaves out further states, from +13.4 up."]}}